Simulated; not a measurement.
{"material": "amorphous In₅₄Zn₃₉Ga₇ oxide", "family": "amorphous oxide semiconductors", "design": {"base": "In", "second": "Zn", "second_percent": 39, "third": "Ga", "third_percent": 7, "fourth": null, "fourth_percent": 0}, "nominal_atomic_percent": {"Ga": 3.04, "In": 23.43, "O": 56.62, "Zn": 16.92}, "method": "One cell of this glass, which learned potentials quenched from the melt and DFT then relaxed. One cell's values scatter about the glass's. Springs kept the hot anions from pairing. So fast a quench leaves more disorder than a real glass has, and the composition may really crystallise or unmix. VASP then calculated the cells in r²SCAN+rVV10 at one k-point, without spin. A cell counts as relaxed if no force is over 0.15 eV/Å. A learned potential proposes how the ions follow a strain or a field, and directions in which it slides are pinned. That can leave one cell's modulus a fifth too high. The moduli are Voigt's averages, an upper bound. Neighbours are counted within 1.32 times the cation's usual distance to its three nearest anions, and their means are over the cations. The mean bond length averages each kind of bond's median. The formation energy is from the elements' crystals and molecules, whose runs had their own cutoff and k-meshes, with no correction. The electrons' responses are plain r²SCAN's. ε∞ is from our DFT code, by perturbation theory on a 3×3×3 mesh, with the cells as VASP had relaxed them. The ions' part of κ is VASP's, with Born charges from a finite field at one k-point. The spectrum is VASP's, of independent electrons on a 3×3×3 mesh, with the empty bands raised by HSE06's shift. Tauc's line is fitted where α is 30,000 to 200,000 per cm, and no gap is given where it ends well below the cells' lowest transitions. The index is at 633 nm, from our DFT code's ε∞, with that spectrum's dispersion.", "check_against_measurements": {"summary": "Against measurements on dense films and bulk glasses of oxides and oxynitrides, this method's mean error, and its root-mean-square error in a change, were: density 1% low and 5% (45 cases); Young's modulus 18% low and 21% (29 cases); index 1% high and 3% (34 cases); dielectric constant κ 3% low and 37% (76 cases); Tauc gap 13% low and 23% (31 cases, and 1 with no value). Over amorphous materials of all sorts, they were 1% high and 2% for 50 bond lengths, and 1% high and 13% for 53 coordination numbers. No formation energy or thermal conductivity was compared. Those cases had ε∞ from VASP's finite field at one k-point, so the index and κ with our DFT code's ε∞ haven't been compared with measurements.", "properties": {"density": {"bar": "met", "least_change_taken_as_resolved": "12%"}, "Young's modulus": {"bar": "missed, with an error in a change of 21% (23% among films), against a bar of 11% and 64% for predicting no change", "least_change_taken_as_resolved": "26%"}, "refractive index": {"bar": "missed, with an error in a change of 4.1% among films, against a bar of 3.5% and 19% for predicting no change", "least_change_taken_as_resolved": "7%"}, "dielectric constant κ": {"bar": "missed, with an error in a change of 37% (45% among films), against a bar of 15% and 90% for predicting no change", "least_change_taken_as_resolved": "57%"}, "mean bond length": {"bar": "missed, with an error in a change of 2.7% among films, against a bar of 2% and 22% for predicting no change", "least_change_taken_as_resolved": "4%"}, "mean coordination number": {"bar": "missed, with an error in a change of 13% (15% among films), against a bar of 10% and 69% for predicting no change", "least_change_taken_as_resolved": "17%"}}}, "atoms_in_the_cell": {"Ga": 3, "In": 23, "O": 56, "Zn": 17}, "density_g_per_cm3": 6.444, "youngs_modulus_gpa": 104.76, "mean_coordination": 5.163, "mean_bond_length_angstrom": 2.101, "formation_energy_ev_per_atom": -1.712, "static_dielectric_constant": 16.649, "refractive_index": 2.191, "bulk_modulus_gpa": 117.982, "shear_modulus_gpa": 38.742, "electronic_dielectric_constant": 4.48, "hse06_gap_between_levels_at_gamma_ev": 2.042, "failures": [], "structure_from_the_learned_potential": {"cubic_cell_side_angstrom": 10.815, "positions_angstrom": {"Ga": [[9.85, 0.657, 4.267], [0.663, 8.763, 3.949], [5.695, 7.731, 4.582]], "In": [[4.986, 5.507, 7.153], [9.745, 4.027, 9.898], [7.331, 3.363, 4.91], [9.423, 0.924, 8.275], [4.358, 2.257, 5.852], [10.733, 6.299, 1.453], [2.593, 5.834, 4.355], [8.028, 6.404, 6.834], [1.888, 0.739, 2.356], [4.324, 9.793, 7.657], [6.892, 0.214, 5.843], [1.486, 0.456, 6.285], [9.893, 3.299, 2.257], [1.429, 10.052, 9.306], [7.619, 9.438, 9.115], [10.056, 9.741, 1.039], [1.888, 7.692, 7.055], [4.992, 2.82, 2.722], [2.488, 8.575, 1.093], [2.29, 3.883, 1.347], [1.659, 2.949, 4.694], [5.02, 6.737, 1.858], [4.959, 4.454, 10.408]], "O": [[8.239, 10.423, 4.335], [5.909, 1.694, 4.495], [8.359, 3.51, 0.845], [2.755, 9.558, 6.277], [2.238, 9.404, 3.065], [3.352, 2.005, 1.645], [6.486, 4.23, 3.261], [1.073, 6.238, 8.468], [0.999, 2.705, 2.758], [0.687, 0.872, 8.207], [2.477, 2.529, 6.768], [4.128, 7.14, 3.731], [6.134, 6.795, 6.067], [6.553, 0.18, 10.034], [9.527, 10.243, 9.875], [10.634, 0.248, 2.611], [5.379, 9.486, 5.15], [0.007, 3.596, 8.118], [0.312, 4.14, 0.63], [3.572, 3.745, 4.312], [0.051, 10.029, 5.18], [8.092, 2.079, 6.592], [8.518, 2.416, 9.302], [6.205, 1.349, 1.629], [5.834, 2.825, 9.598], [4.726, 8.812, 0.948], [8.759, 2.14, 3.605], [0.481, 8.002, 0.249], [2.794, 3.807, 9.968], [6.746, 7.464, 3.108], [3.031, 5.911, 6.488], [3.215, 0.584, 8.945], [4.419, 5.941, 9.061], [0.758, 4.725, 5.305], [8.34, 10.223, 7.249], [9.099, 7.518, 5.43], [10.793, 1.803, 5.465], [1.516, 10.399, 0.54], [9.426, 5.332, 2.834], [1.168, 7.369, 5.012], [4.336, 4.58, 1.561], [2.928, 8.587, 8.842], [2.751, 0.924, 4.53], [5.734, 3.691, 6.525], [6.451, 5.907, 0.491], [5.317, 0.765, 7.16], [7.189, 5.157, 8.324], [9.466, 6.029, 10.491], [5.749, 8.618, 8.61], [3.243, 6.798, 0.385], [1.673, 5.665, 2.474], [7.978, 9.826, 1.65], [0.283, 8.814, 7.903], [10.2, 8.207, 2.723], [8.765, 4.704, 5.735], [8.513, 7.605, 8.585]], "Zn": [[9.829, 3.245, 6.48], [4.992, 1.134, 9.319], [9.714, 8.986, 6.506], [7.631, 6.306, 9.848], [7.069, 3.182, 8.023], [4.514, 7.822, 9.882], [7.261, 2.028, 0.048], [3.605, 9.867, 4.467], [2.185, 2.361, 8.753], [7.592, 5.062, 1.94], [2.465, 5.788, 9.678], [10.436, 7.396, 9.277], [6.082, 10.188, 0.969], [10.059, 5.917, 4.66], [1.308, 4.755, 7.202], [8.289, 8.599, 3.283], [7.55, 0.72, 2.796]]}}, "structure_relaxed_by_dft": {"cubic_cell_side_angstrom": 10.777, "positions_angstrom": {"Ga": [[9.812, 0.664, 4.253], [0.677, 8.715, 3.928], [5.699, 7.696, 4.544]], "In": [[4.993, 5.477, 7.136], [9.693, 4.021, 9.869], [7.312, 3.361, 4.9], [9.39, 0.958, 8.198], [4.329, 2.251, 5.839], [10.697, 6.295, 1.434], [2.594, 5.805, 4.343], [8.009, 6.396, 6.784], [1.87, 0.739, 2.345], [4.28, 9.766, 7.691], [6.858, 0.216, 5.82], [1.488, 0.42, 6.269], [9.838, 3.299, 2.257], [1.353, 9.982, 9.289], [7.6, 9.412, 9.074], [9.998, 9.709, 1.03], [1.891, 7.629, 7.036], [4.987, 2.814, 2.718], [2.49, 8.557, 1.07], [2.278, 3.872, 1.357], [1.647, 2.935, 4.681], [4.981, 6.704, 1.851], [4.932, 4.439, 10.375]], "O": [[8.217, 10.373, 4.326], [5.89, 1.686, 4.477], [8.311, 3.528, 0.853], [2.775, 9.482, 6.249], [2.239, 9.387, 3.047], [3.344, 1.99, 1.66], [6.449, 4.242, 3.271], [1.059, 6.177, 8.418], [0.985, 2.7, 2.75], [0.687, 0.849, 8.162], [2.471, 2.632, 6.785], [4.099, 7.149, 3.72], [6.111, 6.786, 6.052], [6.524, 0.177, 9.982], [9.52, 10.218, 9.818], [10.573, 0.281, 2.576], [5.416, 9.472, 5.045], [0.018, 3.544, 8.131], [0.307, 4.143, 0.631], [3.554, 3.742, 4.283], [0.068, 9.993, 5.144], [8.094, 2.072, 6.571], [8.488, 2.396, 9.291], [6.179, 1.341, 1.623], [5.814, 2.823, 9.566], [4.7, 8.78, 0.947], [8.711, 2.147, 3.607], [0.491, 7.989, 0.201], [2.775, 3.784, 9.951], [6.753, 7.347, 3.069], [3.048, 5.889, 6.456], [3.183, 0.567, 8.921], [4.383, 5.912, 9.024], [0.739, 4.684, 5.321], [8.3, 10.188, 7.214], [9.023, 7.53, 5.332], [10.763, 1.789, 5.467], [1.502, 10.379, 0.544], [9.401, 5.332, 2.826], [1.137, 7.308, 5.0], [4.32, 4.562, 1.571], [2.892, 8.538, 8.846], [2.757, 0.927, 4.566], [5.724, 3.666, 6.494], [6.409, 5.905, 0.476], [5.278, 0.758, 7.135], [7.174, 5.135, 8.276], [9.418, 6.027, 10.46], [5.734, 8.575, 8.567], [3.216, 6.75, 0.409], [1.658, 5.658, 2.478], [7.937, 9.767, 1.648], [0.282, 8.767, 7.834], [10.183, 8.177, 2.679], [8.74, 4.715, 5.706], [8.484, 7.58, 8.525]], "Zn": [[9.845, 3.294, 6.444], [4.959, 1.148, 9.292], [9.669, 8.96, 6.455], [7.586, 6.294, 9.803], [7.056, 3.158, 7.998], [4.515, 7.765, 9.848], [7.244, 2.022, 0.063], [3.616, 9.808, 4.44], [2.132, 2.339, 8.755], [7.555, 5.118, 1.973], [2.433, 5.769, 9.662], [10.392, 7.349, 9.215], [6.052, 10.152, 0.958], [10.059, 5.92, 4.632], [1.411, 4.644, 7.201], [8.276, 8.525, 3.323], [7.511, 0.697, 2.801]]}}, "run_times": ["r²SCAN response to a field in our DFT code, 4 runs (97 to 99 atoms): 28 to 31 s each on one H100."]}